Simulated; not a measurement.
{"formula": "Mg2Rh4Zn3", "space_group": "C2/m", "property": "plasma frequency and Fermi velocity", "method": {"name": "r²SCAN", "program": "The DFT code and BoltzTraP2 26.3.1", "known_error": "In our tests on 28 metals, its plasma frequencies missed the measured ones by 13% in the median and were mostly too high, most of all in the magnets Fe and FeSn, at 1.7 and 2.6 times the measured."}, "notes": ["BoltzTraP2 interpolated the bands from 1234 irreducible k-points. The sums over the Fermi surface are at 300 K, without spin–orbit coupling. The plasma frequency is Drude's, unscreened. All electrons are taken to have one mean free path λ, which isn't calculated. Correlations that make electrons heavier are left out."], "values": {"plasma_frequency_eV": 4.09, "rms_fermi_velocity_1e5_m_per_s": 4.48, "resistivity_times_mean_free_path_1e-16_ohm_m2": 15.1, "lowest_plasma_frequency_eV": 3.54, "highest_plasma_frequency_eV": 4.62, "resistivity_times_mean_free_path_along_best_axis_1e-16_ohm_m2": 12.9, "resistivity_times_mean_free_path_along_worst_axis_1e-16_ohm_m2": 16.5}, "structure": {"cell": {"a": 7.829, "b": 4.132, "c": 7.952, "beta": 98.35}, "sites": [["Mg", "4i", 0.313, 0, 0.7799], ["Rh", "4i", 0.0301, 0, 0.3442], ["Rh", "4i", 0.3472, 0, 0.1099], ["Zn", "2a", 0, 0, 0], ["Zn", "4i", 0.3498, 0, 0.4321]], "relaxed_in": "r²SCAN", "starting_structure": "a calculated one from the Alexandria database"}, "ground_state": {"method": "r²SCAN", "program": "dft", "energy_above_hull_meV_per_atom": 67, "magnetic_order": "none"}, "notes_on_the_results": {"notes": ["The plasma frequency is 4.62 eV at 3° from a, 4.05 along b and 3.54 at 3° from the normal to the ab plane, with a root mean square of 4.09. On their own k-mesh, these sums have 0.45 states per eV and atom at the Fermi level.", "The resistivity times λ is 12.9 × 10⁻¹⁶ Ω m² at 2° from a, 16.4 along b and 16.5 at 2° from the normal to the ab plane, with a harmonic mean of 15.1."]}, "run_times": {"this_property": ["r²SCAN single point with band energies, 5 runs (9 atoms, 384 k-points): from 10 s (bands at 168 k-points) to 53 s (bands at 1,234 k-points) on 16 vCPUs, summing to 1.7 min.", "BoltzTraP2, band interpolation and Boltzmann transport, 3 runs (9 atoms, 6 bands): from 4 s (168 irreducible k-points) to 9 s (1,234 irreducible k-points) on 4 vCPUs (AMD EPYC), summing to 19 s.", "Together these used 28 vCPU-minutes."]}}